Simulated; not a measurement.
{"formula": "Fe4Ni5Pt", "space_group": "C2/m", "property": "orbital make-up of the electronic states", "method": {"name": "r²SCAN, with Löwdin's projections of the states", "program": "our DFT code", "known_error": "In our tests on 61 crystals, our DFT code and VASP agreed within 0.05 eV on a centre and 1 point on a share nine times in ten, but another choice of orbitals often changes a share by 10 to 60% of itself, and typically moves a centre by 0.1 eV, or by 0.3 for an early metal's d and 0.7 for a metal's p."}, "notes": ["Our DFT code projects the states on free atoms' orbitals, made orthogonal by Löwdin's method, and our own script averages over energy, so counts and shares are approximate.", "A shell's centre is the mean energy of the middle 80% of its filled states, over all its element's atoms, and its marks are the means around their 10% and 90% points. Its count includes its share of the bonds, so a formally empty shell has one too.", "Energies are from the Fermi level, and states are counted down to −12 eV. A shell may have gaps between its marks, so its centre is a mean and needn't be a level. Weight in a distant band can pull a mark far out, and the centre too.", "Densities of states are of both spins, and are converged to about 5%, except beside narrow peaks and in dips. Those at the Fermi level are averaged over about 0.1 eV, so beside a steep edge they take in its tail.", "The rest of the states lies in shells that aren't named, such as most elements' outer s, or in no orbital, as between the atoms. Most metals' empty p shells aren't projected on, so their neighbours' counts and shares take in part of that weight.", "These states are calculated without spin–orbit coupling, which would split Pt 5d.", "The remaining notes are on the crystal's structure and ground state.", "r²SCAN puts the magnetic metals Cr, Fe and Co too low in energy beside many of their compounds, so one that has been made can seem unstable, most of all where that element is among its competing phases.", "r²SCAN can give a metal moments that are too large, or that the real one lacks, and can choose the wrong order."], "structure": {"cell": {"a": 12.998, "b": 3.577, "c": 5.103, "beta": 101.46}, "sites": [["Fe", "4i", 0.2051, 0, 0.6007], ["Fe", "4i", 0.3954, 0, 0.1856], ["Ni", "2a", 0, 0, 0], ["Ni", "4i", 0.1991, 0, 0.0983], ["Ni", "4i", 0.398, 0, 0.7087], ["Pt", "2c", 0, 0, 0.5]], "relaxed_in": "r²SCAN", "starting_structure": "a calculated one from the Alexandria database"}, "values": {"filled_shells": {"Fe 3d": {"electrons_per_atom": 6.6, "centre_eV": -3.25, "lower_mark_eV": -5.3, "upper_mark_eV": -1.0}, "Ni 3d": {"electrons_per_atom": 8.8, "centre_eV": -2.39, "lower_mark_eV": -4.4, "upper_mark_eV": -1.1}, "Pt 5d": {"electrons_per_atom": 9.1, "centre_eV": -4.18, "lower_mark_eV": -6.0, "upper_mark_eV": -1.4}}, "states_at_the_fermi_level_per_eV_per_atom": 0.6, "mean_states_per_eV_per_atom_in_ranges_from_the_fermi_level": {"−1.5 to 0 eV": 1.15, "−0.3 to 0 eV": 0.51, "0 to 0.3 eV": 0.63, "0 to 1.5 eV": 0.86}, "shares_at_the_fermi_level_percent": {"Fe 3d": 41, "Ni 3d": 38, "Pt 5d": 4, "the rest": 17}, "states_at_the_fermi_level_per_eV_per_atom_of_its_element": {"Fe 3d": 0.61, "Ni 3d": 0.46, "Pt 5d": 0.25}}, "ground_state": {"method": "r²SCAN", "program": "our DFT code", "energy_above_hull_meV_per_atom": 20, "magnetic_order": "ferromagnetic"}, "notes_on_the_results": {"notes": ["Within 1.5 eV of the Fermi level the density of states, per eV and atom and averaged over about 0.1 eV, is highest (2.80) at the lower end of that range. Within 1.5 eV of the Fermi level it is lowest (0.48) at −0.20 eV."]}, "run_times": {"this_property": ["Our DFT code, r²SCAN single point with density of states (10 atoms, 700 k-points, 4,693-point k-mesh for the density of states, spin-polarised): 4.1 min on 16 vCPUs (AMD EPYC)."]}}